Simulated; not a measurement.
{"formula": "OsNF3", "space_group": "Cmcm", "property": "band gap", "method": {"name": "HSE06, without phonons or spin–orbit coupling", "program": "dft", "known_error": "We have no test on such magnets, and in our tests on 44 magnetic insulators of 3d metals HSE06 missed the measured gap by 0.7 eV on average."}, "notes": ["Whether the gap is direct is judged in the zone of the magnetic cell, which is twice as large as the crystal's primitive cell and folds its bands.", "In our tests on eight semiconductors of Ru or Ir, HSE06's gaps were 0.3 eV wider than measured on average, and r²SCAN's were the nearer in six.", "HSE06 with spin–orbit coupling isn't set up here for magnets.", "Spin–orbit coupling, which is left out, may change this gap.", "An atomic sphere holds only a third to three quarters of a 4d or 5d ion's spin.", "The remaining notes are on the crystal's structure and ground state.", "r²SCAN+rVV10 can choose the wrong magnetic order, or give one to a crystal that really has none."], "caution": "The crystal's structure or ground state is in some doubt; see the notes after the results.", "values": {"band_gap_eV": 1.1, "gap_type": "direct", "least_direct_gap_eV": 1.1, "band_gap_with_spin_orbit_eV": null, "sizes_of_the_largest_moments_within_atomic_spheres_μB": {"N": 0.44, "Os": 0.42}}, "structure": {"cell": {"a": 8.066, "b": 5.431, "c": 5.344}, "sites": [["Os", "4c", 0, 0.2126, 0.25], ["N", "4a", 0, 0, 0], ["F", "4b", 0, 0.5, 0], ["F", "8g", 0.2309, 0.2683, 0.25]], "relaxed_in": "r²SCAN+rVV10", "starting_structure": "a guess, made by putting other elements into another crystal's structure, and relaxing or resizing it with learned potentials"}, "ground_state": {"method": "r²SCAN+rVV10", "program": "dft", "energy_above_hull_meV_per_atom": 21, "band_gap_eV": 0.09, "band_gap_with_spin_orbit_eV": 0.0, "magnetic_order": "antiferromagnetic", "kind_of_order_is_decided_in_this_method": false}, "notes_on_the_results": {"notes": ["The remaining notes are on the crystal's structure and ground state.", "The magnetic order is undecided, since the lowest states are too close to rank with confidence.", "In its magnetic order, a distortion shifts atoms by up to 0.02 Å, which is averaged out in the structure that is given.", "Spin–orbit coupling takes the ground state's largest spin moment from 0.28 to 0.16 μB."]}, "run_times": {"this_property": ["HSE06 single point with band energies, 2 runs (20 atoms, 40 k-points, spin-polarised): 65 s (bands at 8 k-points) and 92 s (bands at 6 k-points) on 16 vCPUs (Intel Xeon)."]}}